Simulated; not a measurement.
{"formula": "NiIr3", "space_group": "P4/mmm", "property": "optical response and colour of a metal", "method": {"name": "r²SCAN", "program": "dft", "known_error": "In our tests on 21 metals, its reflectance near 633 nm missed the measured one by 4 percentage points in the median, but by 19 to 28 in copper, TiN and AuAl₂, and in an earlier test by 38 in VN."}, "notes": ["The spectrum is that of independent particles, without local fields or spin–orbit coupling. The free electrons' damping isn't calculated, but taken as 0.1 eV. The transitions between bands are smeared by 0.1 eV, and their lifetimes, which would smooth peaks and dips, are left out.", "A reflectance is a flat surface's at normal incidence, and the colour is that of its mirror reflection in daylight. They and ε are means over polarisations. The film is free-standing and has that mean ε, and the sunlight is AM1.5G. The sphere is far smaller than the wavelength, and a value for a range is a mean over photon energy.", "These are the figures of the magnetic order that is given, and can change much with that order. The plasma energy and colour can be far off if the moments are false.", "The lowest plasmon is taken as the first energy at which ε₁ rises through zero with an ε₂ under 2, or under 5 if that zero is sharp."], "caution": "The crystal's structure or ground state is in some doubt; see the notes after the results.", "values": {"unscreened_plasma_energy_of_free_electrons_eV": 7.64, "least_unscreened_plasma_energy_over_polarisations_eV": 7.18, "polarisation_of_plasmon_and_onset": "none, as they are those of the mean ε", "lowest_plasmon_eV": null, "interband_onset_eV": null, "reflectance_percent": {"450 nm": 73, "550 nm": 76, "633 nm": 75, "650 nm": 76}, "permittivity_at_633_nm": {"ε1": -24, "ε2": 35}, "interband_ε2": {"0.5 eV": 175, "0.75 eV": 107, "1 eV": 68, "1.25 eV": 56, "1.5 eV": 45, "2 eV": 34, "3 eV": 17, "5 eV": 5.5}, "plasmonic_quality_−ε1/ε2_at_633_nm": 0.68, "colour_CIELAB": {"L*": 89, "a*": -1, "b*": 2, "C*": 2}, "sunlight_absorbed_by_an_opaque_piece_percent": 21, "daylight_through_a_10_nm_film_percent": 10, "width_of_hyperbolic_range_eV": 0.0, "absorption_of_a_small_sphere_in_water_um2_per_um3": {"400 to 700 nm": 8.0, "700 to 1350 nm": 1.9}, "mean_interband_ε2_from_800_to_2500_nm": 82}, "structure": {"cell": {"a": 2.705, "c": 7.282}, "sites": [["Ni", "1a", 0, 0, 0], ["Ir", "1b", 0, 0, 0.5], ["Ir", "2h", 0.5, 0.5, 0.2383]], "relaxed_in": "r²SCAN", "starting_structure": "a calculated one from the Alexandria database"}, "ground_state": {"method": "r²SCAN", "program": "dft", "energy_above_hull_meV_per_atom": 33, "magnetic_order": "ferromagnetic", "kind_of_order_is_decided_in_this_method": false}, "notes_on_the_results": {"notes": ["The free electrons' plasma energy is 7.64 eV (7.9 across c and 7.2 along c). The mean ε₁ first rises through zero at 7.88 eV, but with an ε₂ of 3.5 that is too damped to count as a plasmon. With such a loss a zero counts only if its width is under a fifth of its energy, and this one's width is 5.05 eV. The mean ε has no plasmon up to 24 eV.", "The mean ε₂ of the transitions between bands is already over 1 at 0.3 eV, the lowest energy that is looked at, so no onset is given.", "The absorption of a small sphere of it in water has no strong, clear peak between 0.5 and 5 eV, but rises to 65 μm² per μm³ by 5 eV. The sphere's plasmon needs ε₁ near −3.5 and a small ε₂.", "From 7.82 eV to 8 eV, the highest that is looked at, ε₁ is negative for one polarisation and positive for another. But to count as hyperbolic it has to be larger in size than ε₂ in both, and no such range is 0.05 eV wide. Within that stretch it comes nearest at 7.85 eV, where ε is −0.10 + 3.7i across c and 0.10 + 3.1i along c.", "The remaining notes are on the crystal's structure and ground state.", "Another structure of this formula, one from the Materials Project in space group I4/mmm, lies 14 meV per atom below the crystal.", "The magnetic order is undecided, since the lowest states are too close to rank with confidence. DFT often gives a metal weak moments that the real one lacks, so this one's may not be real."]}, "run_times": {"this_property": ["r²SCAN single point with independent-particle optics (4 atoms, 3,888 k-points, 75 bands, k·p interpolation between the k-points, spin-polarised): 3.3 min on 4 vCPUs (AMD EPYC)."]}}